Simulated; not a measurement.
{"formula": "C12H11CuIN3O", "space_group": "P-1", "property": "refractive index and optical absorption", "method": {"name": "r²SCAN+rVV10 by independent particles, moved to HSE06's gap, without excitons, local fields, phonons or spin–orbit coupling", "program": "dft", "known_error": "In our tests on 54 crystals with direct gaps over 1.2 eV, it missed the refractive index measured below the gap by 3% on average, while Abbe numbers were about a quarter too high, and absorption near the edge was often only half the measured."}, "notes": ["Local fields would lower the index and the absorption most for light polarised perpendicular to its chains. If p, d or f levels of I form a band edge, spin–orbit coupling mixes them, which can brighten a weak or forbidden transition, though not one that parity forbids.", "The onsets share the error of HSE06's gap. In our tests on 80 compounds of Cu or Ag, HSE06 missed the measured gap by 0.35 eV on average, and was usually too narrow.", "Coordinates of k are in the reciprocal axes of the conventional cell.", "The remaining notes are on the crystal's structure and ground state.", "r²SCAN binds monovalent Cu in halides too weakly against divalent Cu and the metal, by 0.3 to 0.5 eV for each Cu atom in our tests against measurement. So it makes the real CuCl, CuBr and CuI unstable, and halides with less Cu too stable.", "r²SCAN+rVV10 puts Cu's and Ag's filled d levels too high, so such a compound's gap is typically 0.6 to 1.1 eV too narrow, and can close."], "structure": {"cell": {"a": 8.008, "b": 9.276, "c": 9.716, "alpha": 90.19, "beta": 73.58, "gamma": 64.43}, "sites": [["Cu", "2i", 0.079, 0.0336, 0.0867], ["C", "2i", 0.0149, 0.2328, 0.7567], ["C", "2i", 0.0451, 0.3513, 0.1592], ["C", "2i", 0.0934, 0.4789, 0.1603], ["C", "2i", 0.1286, 0.7963, 0.2967], ["C", "2i", 0.1257, 0.3962, 0.598], ["C", "2i", 0.2299, 0.6971, 0.3819], ["C", "2i", 0.2523, 0.471, 0.0488], ["C", "2i", 0.2513, 0.9756, 0.3213], ["C", "2i", 0.3083, 0.2092, 0.956], ["C", "2i", 0.3407, 0.7433, 0.4419], ["C", "2i", 0.3582, 0.335, 0.9446], ["C", "2i", 0.347, 0.8878, 0.4141], ["O", "2i", 0.2264, 0.2837, 0.4996], ["N", "2i", 0.0189, 0.3857, 0.731], ["N", "2i", 0.1529, 0.2176, 0.0616], ["N", "2i", 0.1467, 0.9303, 0.2606], ["H", "2i", 0.0121, 0.7771, 0.128], ["H", "2i", 0.0864, 0.6442, 0.7651], ["H", "2i", 0.1602, 0.1358, 0.7003], ["H", "2i", 0.1079, 0.5194, 0.5872], ["H", "2i", 0.2233, 0.584, 0.3986], ["H", "2i", 0.2932, 0.5685, 0.0416], ["H", "2i", 0.2596, 0.0858, 0.293], ["H", "2i", 0.3904, 0.0985, 0.8795], ["H", "2i", 0.4188, 0.67, 0.5109], ["H", "2i", 0.4279, 0.9304, 0.461], ["H", "2i", 0.4816, 0.326, 0.8563], ["I", "2i", 0.3038, 0.8214, 0.8492]], "relaxed_in": "r²SCAN+rVV10", "starting_structure": "a measured one from the Crystallography Open Database"}, "values": {"refractive_index_at_long_wavelengths": 1.87, "electronic_permittivity": 3.51, "refractive_index_at_589_nm": 1.95, "refractive_index_at_589_nm_by_polarisation": {"at 36° from a": 1.86, "at 35° from c": 1.96, "at 16° from b": 2.03}, "birefringence_at_long_wavelengths": 0.152, "birefringence_at_589_nm": 0.171, "abbe_number": 11, "onset_of_direct_absorption_at_1_per_μm_eV": 2.87, "onset_above_band_gap_eV": 0.04, "onset_of_direct_absorption_at_10_per_μm_eV": 3.34, "direct_absorption_at_589_nm_per_μm": 0, "efficiency_of_an_ideal_solar_cell_0.5_μm_thick_by_direct_absorption_percent": 6.1}, "ground_state": {"method": "r²SCAN+rVV10", "program": "dft", "energy_above_hull_meV_per_atom": 222, "magnetic_order": "none"}, "notes_on_the_results": {"notes": ["Every transition is moved up by 1.09 eV, which makes the least direct gap 2.82 eV, as in HSE06. That is also its band gap.", "The transition across r²SCAN+rVV10's least direct gap, at the zone-boundary point k = (0, 0.5, −0.5), is forbidden or nearly so: its Kane energy 2|p|²/m is under 0.01 eV. The first transition at that point whose mean Kane energy is 1 eV or more lies 2.54 eV higher.", "The polarisations' onsets lie close together: their spread, from where one reaches 1 per μm to where all do, is 0.06 eV.", "Up to 10 eV, the mean ε₂, smoothed by 0.1 eV, has peaks of 1.5 at 3.7 eV, 3.8 at 5.7 eV, 3.9 at 6.6 eV and 2.2 at 8.3 eV.", "Sunlight (AM1.5G) offers 2.9 mA/cm² above the band gap of 2.82 eV, of which a film 500 nm thick on a mirror, with no reflection at its front, absorbs 2.6. With only the radiative loss of a perfect absorber with that gap, a film's efficiency would be 6.1%."]}, "run_times": {"this_property": ["HSE06 single point with band energies (58 atoms, 18 k-points, bands at 6 k-points): 41 s on 32 vCPUs (AMD EPYC).", "r²SCAN+rVV10 single point with independent-particle optics (58 atoms, 36 k-points, 262 bands, k·p interpolation between the k-points): 59 s on 16 vCPUs (AMD EPYC).", "r²SCAN+rVV10 single point with independent-particle optics (58 atoms, 36 k-points, 1 k-point for the optics, 77 empty bands): 53 s on 16 vCPUs (AMD EPYC).", "Together these used 52 vCPU-minutes."]}}